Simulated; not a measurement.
{"formula": "YSbO4", "space_group": "P2_1/c", "property": "infrared spectrum", "method": {"name": "r²SCAN, from the harmonic vibrations at Γ and the Born charges", "program": "dft", "known_error": "In our tests of r²SCAN on 200 measured infrared and Raman lines of 41 crystals, half of the frequencies were within 1.6% and nine in ten within 7%, soft ones worst, but no intensity was compared with a measurement."}, "notes": ["By symmetry, the optical modes are 18Ag + 18Bg, seen in Raman spectra alone; and 17Au + 16Bu, seen in infrared spectra alone.", "Only a few kinds of bond are examined in naming a mode's motion, so it may also stretch others.", "The lines are at their harmonic, transverse frequencies. Stability away from Γ wasn't calculated. Intensities are areas, averaged over directions and for a mole of the formula as it's written. A relative one has the largest as 100, and is null where symmetry forbids the line. Brackets give the direction of the field that is absorbed. Only the main shares of the kinetic energy are given.", "The values leave out spin–orbit coupling.", "The remaining notes are on the crystal's structure and ground state.", "The gap in r²SCAN is typically 20 to 30% too narrow, by our tests."], "caution": "Some of these results are doubtful; see the notes after them.", "values": {"infrared_active_lines": 33, "strongest_line_cm-1": 363, "its_intensity_km_per_mol": 643, "total_intensity_km_per_mol": 4900, "highest_polar_longitudinal_frequency_cm-1": 796, "lines": [{"frequency_cm-1": 84, "symmetry": "Bg", "relative_intensity": null, "raman_active": true, "kinetic_energy": "Y 62%, Sb 20%, O 18%"}, {"frequency_cm-1": 102, "symmetry": "Au (∥ b)", "relative_intensity": 5, "raman_active": false, "kinetic_energy": "Y 67%, O 32%"}, {"frequency_cm-1": 107, "symmetry": "Ag", "relative_intensity": null, "raman_active": true, "kinetic_energy": "Y 46%, Sb 42%"}, {"frequency_cm-1": 122, "symmetry": "Bg", "relative_intensity": null, "raman_active": true, "kinetic_energy": "Sb 52%, O 31%, Y 17%"}, {"frequency_cm-1": 124, "symmetry": "Ag", "relative_intensity": null, "raman_active": true, "kinetic_energy": "Y 52%, O 25%, Sb 23%"}, {"frequency_cm-1": 128, "symmetry": "Bu (⊥ b)", "relative_intensity": 21, "raman_active": false, "kinetic_energy": "Y 44%, O 43%"}, {"frequency_cm-1": 149, "symmetry": "Ag", "relative_intensity": null, "raman_active": true, "kinetic_energy": "Sb 52%, Y 27%, O 20%"}, {"frequency_cm-1": 160, "symmetry": "Au (∥ b)", "relative_intensity": 19, "raman_active": false, "kinetic_energy": "O 54%, Y 31%"}, {"frequency_cm-1": 162, "symmetry": "Bg", "relative_intensity": null, "raman_active": true, "kinetic_energy": "Y 53%, Sb 26%, O 20%"}, {"frequency_cm-1": 169, "symmetry": "Bu (⊥ b)", "relative_intensity": 11, "raman_active": false, "kinetic_energy": "Y 56%, Sb 30%"}, {"frequency_cm-1": 176, "symmetry": "Ag", "relative_intensity": null, "raman_active": true, "kinetic_energy": "Y 58%, Sb 35%"}, {"frequency_cm-1": 182, "symmetry": "Ag", "relative_intensity": null, "raman_active": true, "kinetic_energy": "Y 76%, Sb 20%"}, {"frequency_cm-1": 192, "symmetry": "Bu (⊥ b)", "relative_intensity": 8, "raman_active": false, "kinetic_energy": "Y 91%"}, {"frequency_cm-1": 192, "symmetry": "Au (∥ b)", "relative_intensity": 2, "raman_active": false, "kinetic_energy": "O 42%, Sb 38%, Y 21%"}, {"frequency_cm-1": 198, "symmetry": "Ag", "relative_intensity": null, "raman_active": true, "kinetic_energy": "Sb 59%, O 30%"}, {"frequency_cm-1": 198, "symmetry": "Bg", "relative_intensity": null, "raman_active": true, "kinetic_energy": "O 43%, Y 41%, Sb 15%"}, {"frequency_cm-1": 205, "symmetry": "Bg", "relative_intensity": null, "raman_active": true, "kinetic_energy": "O 48%, Y 28%, Sb 24%"}, {"frequency_cm-1": 223, "symmetry": "Au (∥ b)", "relative_intensity": 0, "raman_active": false, "kinetic_energy": "Y 69%, O 21%"}, {"frequency_cm-1": 224, "symmetry": "Bu (⊥ b)", "relative_intensity": 0, "raman_active": false, "kinetic_energy": "Sb 51%, O 33%, Y 16%"}, {"frequency_cm-1": 227, "symmetry": "Au (∥ b)", "relative_intensity": 2, "raman_active": false, "kinetic_energy": "Sb 45%, O 36%, Y 18%"}, {"frequency_cm-1": 234, "symmetry": "Bu (⊥ b)", "relative_intensity": 8, "raman_active": false, "kinetic_energy": "O 73%, Sb 19%"}, {"frequency_cm-1": 238, "symmetry": "Au (∥ b)", "relative_intensity": 0, "raman_active": false, "kinetic_energy": "O 69%, Sb 16%, Y 15%"}, {"frequency_cm-1": 249, "symmetry": "Bg", "relative_intensity": null, "raman_active": true, "kinetic_energy": "Sb 55%, O 30%, Y 16%"}, {"frequency_cm-1": 250, "symmetry": "Ag", "relative_intensity": null, "raman_active": true, "kinetic_energy": "O 90%"}, {"frequency_cm-1": 285, "symmetry": "Bu (⊥ b)", "relative_intensity": 24, "raman_active": false, "kinetic_energy": "O 85%"}, {"frequency_cm-1": 289, "symmetry": "Ag", "relative_intensity": null, "raman_active": true, "kinetic_energy": "O 80%, Sb 16%"}, {"frequency_cm-1": 291, "symmetry": "Au (∥ b)", "relative_intensity": 27, "raman_active": false, "kinetic_energy": "O 53%, Sb 34%"}, {"frequency_cm-1": 294, "symmetry": "Bu (⊥ b)", "relative_intensity": 41, "raman_active": false, "kinetic_energy": "O 79%, Sb 19%"}, {"frequency_cm-1": 301, "symmetry": "Bg", "relative_intensity": null, "raman_active": true, "kinetic_energy": "O 50%, Y 39%"}, {"frequency_cm-1": 306, "symmetry": "Bu (⊥ b)", "relative_intensity": 16, "raman_active": false, "kinetic_energy": "O 66%, Sb 28%"}, {"frequency_cm-1": 313, "symmetry": "Au (∥ b)", "relative_intensity": 1, "raman_active": false, "kinetic_energy": "O 95%"}, {"frequency_cm-1": 316, "symmetry": "Bg", "relative_intensity": null, "raman_active": true, "kinetic_energy": "O 42%, Sb 32%, Y 26%"}, {"frequency_cm-1": 329, "symmetry": "Ag", "relative_intensity": null, "raman_active": true, "kinetic_energy": "O 98%"}, {"frequency_cm-1": 339, "symmetry": "Au (∥ b)", "relative_intensity": 8, "raman_active": false, "kinetic_energy": "Sb 52%, Y 24%, O 24%"}, {"frequency_cm-1": 344, "symmetry": "Bg", "relative_intensity": null, "raman_active": true, "kinetic_energy": "O 95%"}, {"frequency_cm-1": 363, "symmetry": "Bu (⊥ b)", "relative_intensity": 100, "raman_active": false, "kinetic_energy": "O 91%"}, {"frequency_cm-1": 371, "symmetry": "Ag", "relative_intensity": null, "raman_active": true, "kinetic_energy": "O 90%"}, {"frequency_cm-1": 383, "symmetry": "Ag", "relative_intensity": null, "raman_active": true, "kinetic_energy": "O 79%"}, {"frequency_cm-1": 387, "symmetry": "Bg", "relative_intensity": null, "raman_active": true, "kinetic_energy": "O 80%"}, {"frequency_cm-1": 397, "symmetry": "Au (∥ b)", "relative_intensity": 40, "raman_active": false, "kinetic_energy": "O 79%, Sb 19%"}, {"frequency_cm-1": 401, "symmetry": "Ag", "relative_intensity": null, "raman_active": true, "kinetic_energy": "O 93%"}, {"frequency_cm-1": 421, "symmetry": "Au (∥ b)", "relative_intensity": 5, "raman_active": false, "kinetic_energy": "O 99%"}, {"frequency_cm-1": 429, "symmetry": "Bu (⊥ b)", "relative_intensity": 63, "raman_active": false, "kinetic_energy": "O 89%"}, {"frequency_cm-1": 437, "symmetry": "Bg", "relative_intensity": null, "raman_active": true, "kinetic_energy": "O 96%"}, {"frequency_cm-1": 456, "symmetry": "Bg", "relative_intensity": null, "raman_active": true, "kinetic_energy": "O 77%, Sb 22%"}, {"frequency_cm-1": 456, "symmetry": "Bu (⊥ b)", "relative_intensity": 46, "raman_active": false, "kinetic_energy": "O 96%"}, {"frequency_cm-1": 460, "symmetry": "Au (∥ b)", "relative_intensity": 82, "raman_active": false, "kinetic_energy": "O 91%"}, {"frequency_cm-1": 483, "symmetry": "Bg", "relative_intensity": null, "raman_active": true, "kinetic_energy": "O 87%"}, {"frequency_cm-1": 484, "symmetry": "Ag", "relative_intensity": null, "raman_active": true, "kinetic_energy": "O 97%"}, {"frequency_cm-1": 490, "symmetry": "Au (∥ b)", "relative_intensity": 27, "raman_active": false, "kinetic_energy": "O 95%"}, {"frequency_cm-1": 503, "symmetry": "Ag", "relative_intensity": null, "raman_active": true, "kinetic_energy": "O 93%"}, {"frequency_cm-1": 524, "symmetry": "Bu (⊥ b)", "relative_intensity": 41, "raman_active": false, "kinetic_energy": "O 91%"}, {"frequency_cm-1": 542, "symmetry": "Ag", "relative_intensity": null, "raman_active": true, "kinetic_energy": "O 97%", "motion": "stretches Sb–O"}, {"frequency_cm-1": 556, "symmetry": "Bg", "relative_intensity": null, "raman_active": true, "kinetic_energy": "O 96%", "motion": "stretches Sb–O"}, {"frequency_cm-1": 566, "symmetry": "Bu (⊥ b)", "relative_intensity": 40, "raman_active": false, "kinetic_energy": "O 98%", "motion": "stretches Sb–O"}, {"frequency_cm-1": 571, "symmetry": "Bg", "relative_intensity": null, "raman_active": true, "kinetic_energy": "O 94%", "motion": "stretches Sb–O"}, {"frequency_cm-1": 582, "symmetry": "Au (∥ b)", "relative_intensity": 0, "raman_active": false, "kinetic_energy": "O 97%", "motion": "stretches Sb–O"}, {"frequency_cm-1": 626, "symmetry": "Bg", "relative_intensity": null, "raman_active": true, "kinetic_energy": "O 97%", "motion": "stretches Sb–O"}, {"frequency_cm-1": 632, "symmetry": "Au (∥ b)", "relative_intensity": 11, "raman_active": false, "kinetic_energy": "O 97%", "motion": "stretches Sb–O"}, {"frequency_cm-1": 667, "symmetry": "Ag", "relative_intensity": null, "raman_active": true, "kinetic_energy": "O 96%", "motion": "stretches Sb–O"}, {"frequency_cm-1": 683, "symmetry": "Au (∥ b)", "relative_intensity": 29, "raman_active": false, "kinetic_energy": "O 97%", "motion": "stretches Sb–O"}, {"frequency_cm-1": 689, "symmetry": "Bu (⊥ b)", "relative_intensity": 55, "raman_active": false, "kinetic_energy": "O 96%", "motion": "stretches Sb–O"}, {"frequency_cm-1": 692, "symmetry": "Bg", "relative_intensity": null, "raman_active": true, "kinetic_energy": "O 95%", "motion": "stretches Sb–O"}, {"frequency_cm-1": 699, "symmetry": "Ag", "relative_intensity": null, "raman_active": true, "kinetic_energy": "O 95%", "motion": "stretches Sb–O"}, {"frequency_cm-1": 717, "symmetry": "Bu (⊥ b)", "relative_intensity": 18, "raman_active": false, "kinetic_energy": "O 96%", "motion": "stretches Sb–O"}, {"frequency_cm-1": 732, "symmetry": "Ag", "relative_intensity": null, "raman_active": true, "kinetic_energy": "O 94%", "motion": "stretches Sb–O"}, {"frequency_cm-1": 744, "symmetry": "Bu (⊥ b)", "relative_intensity": 6, "raman_active": false, "kinetic_energy": "O 98%", "motion": "stretches Sb–O"}, {"frequency_cm-1": 773, "symmetry": "Bg", "relative_intensity": null, "raman_active": true, "kinetic_energy": "O 99%", "motion": "stretches Sb–O"}, {"frequency_cm-1": 781, "symmetry": "Au (∥ b)", "relative_intensity": 6, "raman_active": false, "kinetic_energy": "O 98%", "motion": "stretches Sb–O"}]}, "structure": {"cell": {"a": 7.585, "b": 5.345, "c": 7.482, "beta": 98.85}, "sites": [["Y", "4e", 0.1457, 0.2253, 0.3903], ["Sb", "4e", 0.3368, 0.7313, 0.1935], ["O", "4e", 0.1144, 0.5237, 0.1745], ["O", "4e", 0.1776, 0.0095, 0.1203], ["O", "4e", 0.3304, 0.6213, 0.9395], ["O", "4e", 0.4338, 0.0929, 0.8068]], "relaxed_in": "r²SCAN", "starting_structure": "a calculated one from the Alexandria database"}, "ground_state": {"method": "r²SCAN", "program": "dft", "energy_above_hull_meV_per_atom": 0, "magnetic_order": "none"}, "notes_on_the_results": {"notes": ["The second strongest line, at 460 cm⁻¹, is 82% as strong as the strongest, so a small error could make them change places.", "The Born charges, as means over directions and each element's atoms, are 3.88 for Y, 4.93 for Sb and −2.20 for O. A line's dipole needn't follow from the mean Born charges, since their principal values run from −3.05 to −1.31 for O."]}, "run_times": {"this_property": ["r²SCAN DFPT Γ-point phonons, permittivity and Born charges with their ground state (24 atoms, 32 k-points, further k-points of its own for the field's response): 1.8 min on 16 vCPUs (Intel Xeon)."]}}